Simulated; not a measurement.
{"formula": "CrPSe3", "space_group": "Pnma", "property": "Bader charges", "method": {"name": "r²SCAN+rVV10, with Bader's analysis of the density", "program": "our DFT code", "known_error": "In our tests on over 100 crystals, our DFT code's and VASP's mean charges of an element differed by 0.01 e in the median, and by about 0.3 e at most, in perchlorates, where our DFT code's match a calculation with all the electrons."}, "notes": ["Sites are numbered by element in the order of the structure's list, and are given only where an element's atoms differ by 0.05 e or more.", "A Bader charge is not an oxidation state: in a salt it's usually smaller, and in an alloy it also counts how the atoms share the space.", "Our own script averages the atoms' charges, and gives any maximum of the density on a bond between two like atoms of a non-metal or metalloid to those atoms.", "The remaining notes are on the crystal's structure and ground state.", "Without a U, the gap in r²SCAN+rVV10 of a compound with moments on an open d shell can be several times too narrow.", "r²SCAN+rVV10 can choose the wrong magnetic order, or give one to a crystal that really has none."], "caution": "The crystal's structure or ground state is in some doubt; see the notes after the results.", "values": {"mean_charges_e": {"Cr": 1.24, "P": 0.41, "Se": -0.55}, "charges_of_unlike_sites_e": {"Se1": -0.52, "Se2": -0.36, "Se3": -0.77}, "mean_basin_volumes_Å3": {"Cr": 10.6, "P": 16.7, "Se": 26.8}}, "structure": {"cell": {"a": 10.682, "b": 3.608, "c": 11.191}, "sites": [["Cr", "4c", -0.1252, 0.25, 0.0748], ["P", "4c", 0.358, 0.25, 0.7847], ["Se", "4c", 0.1432, 0.25, 0.7647], ["Se", "4c", 0.1342, 0.25, 0.4281], ["Se", "4c", 0.3902, 0.75, 0.5817]], "relaxed_in": "r²SCAN+rVV10", "starting_structure": "a calculated one from the Alexandria database"}, "ground_state": {"method": "r²SCAN+rVV10", "program": "our DFT code", "energy_above_hull_meV_per_atom": 31, "magnetic_order": "ferromagnetic", "kind_of_order_is_decided_in_this_method": false}, "notes_on_the_results": {"notes": ["The remaining notes are on the crystal's structure and ground state.", "The crystal's relaxation moved far from the starting structure."]}, "run_times": {"this_property": ["Our DFT code, r²SCAN+rVV10 single point with Bader charges (40 atoms, 48 k-points, spin-polarised): 5.5 min on 16 vCPUs (Intel Xeon)."]}}